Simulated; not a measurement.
{"formula": "NiRh2Ir", "space_group": "P4mm", "property": "plasma frequency and Fermi velocity", "method": {"name": "r²SCAN", "program": "The DFT code and BoltzTraP2 26.3.1", "known_error": "In our tests on 28 metals, its plasma frequencies missed the measured ones by 13% in the median and were mostly too high, most of all in the magnets Fe and FeSn, at 1.7 and 2.6 times the measured."}, "notes": ["BoltzTraP2 interpolated the bands from 2223 irreducible k-points. The sums over the Fermi surface are at 300 K, without spin–orbit coupling. The plasma frequency is Drude's, unscreened. All electrons are taken to have one mean free path λ, which isn't calculated. Correlations that make electrons heavier are left out.", "These are the figures of the magnetic order that is given, and can change much with that order."], "caution": "The crystal's structure or ground state is in some doubt; see the notes after the results.", "structure": {"cell": {"a": 2.683, "c": 7.273}, "sites": [["Ni", "1a", 0, 0, 0], ["Rh", "1a", 0, 0, 0.4978], ["Rh", "1b", 0.5, 0.5, 0.7609], ["Ir", "1b", 0.5, 0.5, 0.2377]], "relaxed_in": "r²SCAN", "starting_structure": "a calculated one from the Alexandria database"}, "values": {"plasma_frequency_eV": 7.31, "rms_fermi_velocity_1e5_m_per_s": 5.11, "resistivity_times_mean_free_path_1e-16_ohm_m2": 5.05, "lowest_plasma_frequency_eV": 6.9, "highest_plasma_frequency_eV": 7.51, "resistivity_times_mean_free_path_along_best_axis_1e-16_ohm_m2": 4.8, "resistivity_times_mean_free_path_along_worst_axis_1e-16_ohm_m2": 5.65, "spin_polarisation_of_current_percent": -13}, "ground_state": {"method": "r²SCAN", "program": "dft", "energy_above_hull_meV_per_atom": 41, "magnetic_order": "ferromagnetic"}, "notes_on_the_results": {"notes": ["The plasma frequency is 7.51 eV in the ab plane and 6.90 along c, with a root mean square of 7.31.", "The resistivity times λ is 4.80 × 10⁻¹⁶ Ω m² in the ab plane and 5.65 along c, with a harmonic mean of 5.05.", "The mean plasma frequency is 4.83 eV for the majority spin and 5.49 eV for the minority spin, which add in squares. In these sums the two spins have 0.45 and 0.57 states per eV and atom, with root-mean-square velocities of 5.07 and 5.14 × 10⁵ m/s. With one relaxation time, the current's spin polarisation is 13%, in favour of the minority spin.", "The remaining notes are on the crystal's structure and ground state.", "DFT often gives a metal weak moments that the real one lacks, so this one's may not be real."]}, "run_times": {"this_property": ["r²SCAN single point with band energies (4 atoms, 3,888 k-points, bands at 140 k-points, spin-polarised): 2.1 min on 4 vCPUs (Intel Xeon).", "r²SCAN single point with band energies, 8 runs (4 atoms, 3,888 k-points, spin-polarised): from 12 s (bands at 320 k-points) to 50 s (bands at 741 k-points) on 16 vCPUs, summing to 4.7 min.", "BoltzTraP2, band interpolation and Boltzmann transport, 4 runs (4 atoms, 20 bands): from 16 s (140 irreducible k-points) to 58 s (2,223 irreducible k-points) on 4 vCPUs (AMD EPYC), summing to 2.1 min.", "Together these used 92 vCPU-minutes."]}}